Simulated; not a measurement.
{"formula": "Sn4S5", "space_group": "I4/m", "property": "phonon spectrum", "method": {"name": "harmonic phonons by finite displacements in r²SCAN+rVV10", "program": "The DFT code for the forces and phonopy 4.13 for the dynamical matrices, with our own scripts for the force constants, their interpolation and the sums", "known_error": "In our tests on crystals that r²SCAN makes metals without moments, the entropy at 298 K was typically 2% from the measured one and at worst 13% too low (13 crystals), the highest optical frequency at Γ, without any longitudinal shift, typically 4% and at worst 14% (14), and the zone's boundary wasn't tested. Those tests had phonopy's usual interpolation, and not this one, which hasn't been tested against measurement. It's least sure for the softest sound waves, which it can make too stiff or too soft, and so for the displacements, above all in layers, chains or molecules."}, "notes": ["The force constants are from frozen waves at 4 distinct wavevectors, on a superlattice that is at least 11 Å across. One further wave was calculated apart, and the interpolation doesn't use it.", "The electrons are smeared by 0.15 eV, which weakens any anomaly that comes from the Fermi surface.", "The sums over the modes are given whether or not the crystal survives to each temperature, and leave out anharmonicity, thermal expansion and the electrons' part.", "The k-points can move a metal's low modes far: in our tests a denser mesh raised one by half in one metal, and made a large imaginary one real in another.", "An instability that the Fermi surface causes between the calculated wavevectors could be missed, as could a weak one to a uniform strain.", "The Debye temperature is that of a Debye spectrum with the same mean frequency, and can lie far from the usual one, which rests on the sound waves.", "Wavevectors q are in the reciprocal axes of the conventional cell. After ≡ comes the shortest equivalent one.", "The values leave out spin–orbit coupling."], "structure": {"cell": {"a": 8.82, "c": 5.563}, "sites": [["Sn", "8h", 0.0942, 0.2928, 0], ["S", "2a", 0, 0, 0], ["S", "8h", 0.191, 0.5992, 0]], "relaxed_in": "r²SCAN+rVV10", "starting_structure": "a calculated one from the Alexandria database"}, "values": {"has_imaginary_modes": false, "highest_frequency_cm-1": 225, "optical_frequencies_at_gamma_cm-1": [66, 71, 71, 77, 80, 86, 86, 88, 111, 111, 126, 126, 128, 133, 136, 136, 143, 170, 190, 190, 194, 202, 202, 205], "frequencies_at_zone_boundary_cm-1": {"q = (1/2, 1/2, 0)": [37, 51, 52, 61, 65, 72, 77, 78, 87, 90, 92, 99, 101, 119, 121, 134, 137, 142, 148, 153, 166, 176, 180, 185, 209, 213, 225], "q = (0, 0, 1) ≡ (1, 0, 0)": [52, 56, 56, 57, 57, 64, 68, 79, 88, 92, 92, 98, 106, 122, 122, 129, 133, 133, 149, 168, 172, 184, 184, 198, 198, 202, 214], "q = (1/2, 0, 1/2)": [52, 58, 67, 76, 77, 77, 80, 84, 88, 101, 109, 113, 121, 121, 139, 142, 154, 171, 183, 190, 203, 204, 210, 211, 217, 220, 220]}, "dispersion_cm-1": {"(ζ, 0, 0)": {"ζ = 0": [0, 0, 0, 66, 71, 71, 77, 80, 86, 86, 88, 111, 111, 126, 126, 128, 133, 136, 136, 143, 170, 190, 190, 194, 201, 201, 205], "ζ = 1/2*": [30, 32, 58, 63, 66, 73, 77, 77, 81, 90, 102, 103, 107, 124, 125, 131, 133, 139, 145, 156, 157, 177, 189, 191, 204, 207, 218], "ζ = 1": [52, 56, 56, 57, 57, 64, 68, 79, 88, 92, 92, 98, 106, 122, 122, 129, 133, 133, 149, 168, 172, 184, 184, 198, 198, 202, 214]}, "(ζ, ζ, 0)": {"ζ = 0": [0, 0, 0, 66, 71, 71, 77, 80, 86, 86, 88, 111, 111, 126, 126, 128, 133, 136, 136, 143, 170, 190, 190, 194, 201, 201, 205], "ζ = 1/4*": [22, 32, 53, 59, 70, 72, 75, 77, 83, 88, 95, 107, 109, 121, 123, 128, 137, 139, 150, 152, 154, 181, 186, 193, 200, 211, 215], "ζ = 1/2": [37, 51, 52, 61, 65, 72, 77, 78, 87, 90, 92, 99, 101, 119, 121, 134, 137, 142, 148, 153, 166, 176, 180, 185, 209, 213, 225]}, "(0, 0, ζ)": {"ζ = 0": [0, 0, 0, 66, 71, 71, 77, 80, 86, 86, 88, 111, 111, 126, 126, 128, 133, 136, 136, 143, 170, 190, 190, 194, 201, 201, 205], "ζ = 1/2*": [42, 42, 76, 77, 79, 79, 81, 86, 101, 104, 107, 107, 135, 137, 137, 144, 165, 176, 176, 188, 194, 194, 198, 215, 216, 216, 220], "ζ = 1": [52, 56, 56, 57, 57, 64, 68, 79, 88, 92, 92, 98, 106, 122, 122, 129, 133, 133, 149, 168, 172, 184, 184, 198, 198, 202, 214]}}, "density_of_states": {"bin_width_cm-1": 20, "percent_of_modes": [0, 2, 6, 18, 12, 10, 12, 9, 8, 11, 13, 1]}, "mean_frequency_cm-1": 129, "mean_frequency_by_element_cm-1": {"Sn": 93, "S": 159}, "debye_temperature_of_the_mean_frequency_K": 248, "widest_gap_cm-1": 0, "zero_point_energy_meV_per_atom": 24.1, "vibrational_free_energy_meV_per_atom": {"50 K": 23, "100 K": 18, "200 K": -7, "298 K": -43, "600 K": -196, "1000 K": -460}, "vibrational_entropy_J_per_K_mol_atoms": {"50 K": 5.5, "100 K": 15.6, "200 K": 30.2, "298 K": 39.6, "600 K": 56.7, "1000 K": 69.4}, "isochoric_heat_capacity_J_per_K_mol_atoms": {"50 K": 10.2, "100 K": 18.5, "200 K": 23.0, "298 K": 24.0, "600 K": 24.7, "1000 K": 24.9}, "isochoric_specific_heat_at_298_K_J_per_g_K": 0.34, "mean_on_site_force_constant_N_per_m": {"Sn": 70, "S": 52}, "rms_displacement_along_one_axis_at_298_K_Å": {"Sn": 0.112, "S": 0.125}, "rms_displacement_along_one_axis_at_0_K_Å": {"Sn": 0.043, "S": 0.061}, "rms_displacement_by_axis_at_298_K_Å": {"Sn": {"c": 0.109, "perpendicular to c": 0.114}, "S": {"c": 0.124, "perpendicular to c": 0.126}}}, "ground_state": {"method": "r²SCAN+rVV10", "program": "dft", "energy_above_hull_meV_per_atom": 105, "magnetic_order": "none"}, "notes_on_the_results": {"notes": ["For the interpolation, each force constant is shared among its pair's periodic images, with weights that fall as the seventh power of their distance, and the shares are then adjusted to meet Born and Huang's conditions of rotational invariance and zero stress. That leaves the modes at the superlattice's own wavevectors as they were calculated.", "Calculated apart, the lowest mode is 22 cm⁻¹ at q = (1/3, 0, 0), where the interpolation gives 18.", "The zone's boundary is listed only where a wave doubles the cell. The softest mode there has 81% of its kinetic energy on Sn and 19% on S, and moves the atoms mostly along c. Sn moves furthest.", "The spectrum has no gap wider than 6 cm⁻¹.", "The dispersion's lines are in the reciprocal axes of the conventional cell, and run from Γ up to the wave that doubles the primitive cell. A point with * is interpolated, which is least sure for the lowest branches, and can make a real mode imaginary, or an imaginary one real."]}, "run_times": {"this_property": ["r²SCAN+rVV10 single point, 2 runs (9 atoms): 19 s (360 k-points) and 23 s (288 k-points) on 4 vCPUs (AMD EPYC).", "r²SCAN+rVV10 single point, 49 runs: from 17 s (9 atoms, 360 k-points) to 2.5 min (54 atoms, 48 k-points) on 16 vCPUs (AMD EPYC), summing to 41 min.", "phonopy, phonon spectrum and thermal properties from given force constants (9 atoms): 2 s on 4 vCPUs (AMD EPYC).", "phonopy, phonon spectrum and thermal properties from given force constants (9 atoms): 2 s on 1 vCPU (Intel Xeon).", "phonopy, phonon density of states from given force constants (9 atoms): 1 s on 1 vCPU (Intel Xeon).", "phonopy, phonon dispersion from given force constants (9 atoms): 1 s on 1 vCPU (Intel Xeon).", "Together these used 11 vCPU-hours."]}}